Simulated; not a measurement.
{"formula": "CaMg2Ag", "space_group": "Cmcm", "property": "plasma frequency and Fermi velocity", "method": {"name": "r²SCAN", "program": "The DFT code and BoltzTraP2 26.3.1", "known_error": "In our tests on 28 metals, its plasma frequencies missed the measured ones by 13% in the median and were mostly too high, most of all in the magnets Fe and FeSn, at 1.7 and 2.6 times the measured."}, "notes": ["BoltzTraP2 interpolated the bands from 3258 irreducible k-points. The sums over the Fermi surface are at 300 K, without spin–orbit coupling. The plasma frequency is Drude's, unscreened. All electrons are taken to have one mean free path λ, which isn't calculated. Correlations that make electrons heavier are left out."], "structure": {"cell": {"a": 4.433, "b": 10.698, "c": 8.326}, "sites": [["Ca", "4c", 0, 0.0573, 0.25], ["Mg", "8f", 0, 0.3484, 0.0566], ["Ag", "4c", 0, 0.7699, 0.25]], "relaxed_in": "r²SCAN", "starting_structure": "a calculated one from the Open Quantum Materials Database"}, "values": {"plasma_frequency_eV": 4.97, "rms_fermi_velocity_1e5_m_per_s": 6.76, "resistivity_times_mean_free_path_1e-16_ohm_m2": 14.6, "lowest_plasma_frequency_eV": 3.98, "highest_plasma_frequency_eV": 5.41, "resistivity_times_mean_free_path_along_best_axis_1e-16_ohm_m2": 12.5, "resistivity_times_mean_free_path_along_worst_axis_1e-16_ohm_m2": 21.4}, "ground_state": {"method": "r²SCAN", "program": "dft", "energy_above_hull_meV_per_atom": 0, "magnetic_order": "none"}, "notes_on_the_results": {"notes": ["The plasma frequency is 5.41 eV along a, 5.39 along c and 3.98 along b, with a root mean square of 4.97. On their own k-mesh, these sums have 0.51 states per eV and atom at the Fermi level.", "The resistivity times λ is 12.5 × 10⁻¹⁶ Ω m² along a, 12.8 along c and 21.4 along b, with a harmonic mean of 14.6."]}, "run_times": {"this_property": ["r²SCAN single point with band energies (8 atoms, 240 k-points, bands at 88 k-points): 21 s on 4 vCPUs (AMD EPYC).", "r²SCAN single point with band energies, 9 runs (8 atoms, 240 k-points): from 11 s (bands at 320 k-points) to 33 s (bands at 1,629 k-points) on 16 vCPUs (AMD EPYC), summing to 3.0 min.", "BoltzTraP2, band interpolation and Boltzmann transport, 4 runs (8 atoms, 6 bands): from 9 s (193 irreducible k-points) to 16 s (1,212 irreducible k-points) on 4 vCPUs (Intel Xeon), summing to 46 s.", "BoltzTraP2, band interpolation and Boltzmann transport (8 atoms, 6 bands, 3,258 irreducible k-points): 37 s on 32 vCPUs (Intel Xeon).", "Together these used 72 vCPU-minutes."]}}